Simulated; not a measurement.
{"formula": "C6H10Br2HgN2S4", "space_group": "P-1", "property": "band gap", "method": {"name": "HSE06, without phonons or spin–orbit coupling, but for the values that name the coupling", "program": "dft"}, "notes": ["HSE06's band edges were sought on its k-mesh, at points where the ground state's bands lie at or near their edges, and where its own levels pointed to a narrower gap. So a place that symmetry doesn't fix is usually taken from those bands, and is only rough.", "The change that spin–orbit coupling makes to the gap is from HSE06 made self-consistent with it.", "Coordinates of k are in the reciprocal axes of the conventional cell."], "structure": {"cell": {"a": 7.503, "b": 8.88, "c": 10.918, "alpha": 82.99, "beta": 73.4, "gamma": 80.26}, "sites": [["N", "2i", 0.1212, 0.0762, 0.0793], ["N", "2i", 0.3171, 0.4287, 0.4904], ["H", "2i", 0.0757, 0.0953, 0.2754], ["H", "2i", 0.0603, 0.3663, 0.2529], ["H", "2i", 0.0693, 0.6114, 0.8634], ["H", "2i", 0.0432, 0.3828, 0.584], ["H", "2i", 0.1299, 0.8633, 0.78], ["H", "2i", 0.1182, 0.9619, 0.0739], ["H", "2i", 0.1285, 0.1131, 0.5935], ["H", "2i", 0.1945, 0.3688, 0.6848], ["H", "2i", 0.3145, 0.5441, 0.4926], ["H", "2i", 0.3532, 0.1226, 0.6161], ["Hg", "2i", 0.4109, 0.7185, 0.2337], ["C", "2i", 0.0186, 0.1498, 0.1965], ["C", "2i", 0.0444, 0.319, 0.1699], ["C", "2i", 0.1873, 0.3456, 0.5907], ["C", "2i", 0.2476, 0.1766, 0.5677], ["C", "2i", 0.252, 0.1477, 0.9976], ["C", "2i", 0.3999, 0.3598, 0.3839], ["S", "2i", 0.2601, 0.3266, 0.0398], ["S", "2i", 0.3557, 0.1725, 0.3955], ["S", "2i", 0.3978, 0.0688, 0.8641], ["S", "2i", 0.4623, 0.5659, 0.7538], ["Br", "2i", 0.1503, 0.7019, 0.1124], ["Br", "2i", 0.2244, 0.8088, 0.4687]], "relaxed_in": "r²SCAN+rVV10", "starting_structure": "a measured one from the Crystallography Open Database"}, "values": {"band_gap_eV": 3.98, "gap_type": "indirect, but nearly direct", "valence_top_at": "Γ", "conduction_bottom_at": "near k = (−0.06, 0.12, 0.32)", "least_direct_gap_eV": 3.99, "least_direct_gap_at": "Γ", "band_gap_with_spin_orbit_eV": 3.95, "least_direct_gap_with_spin_orbit_eV": 3.97}, "ground_state": {"method": "r²SCAN+rVV10", "program": "dft", "energy_above_hull_meV_per_atom": 176, "band_gap_eV": 3.17, "band_gap_with_spin_orbit_eV": 3.16, "magnetic_order": "none"}, "notes_on_the_results": {"notes": ["At their nearest, the two edges' k-points lie 0.23 Å⁻¹ apart."]}, "run_times": {"this_property": ["HSE06 single point with band energies, 2 runs (50 atoms): 2.1 min (12 k-points, bands at 3 k-points) and 2.6 min (8 k-points, bands at 1 k-point) on 32 vCPUs (AMD EPYC).", "HSE06+SOC single point with band energies (50 atoms, 8 k-points, bands at 1 k-point): 16 min on 32 vCPUs (AMD EPYC).", "Together these used 11 vCPU-hours."]}}